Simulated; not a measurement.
{"property": "hyperfine couplings of a paramagnetic defect, as ESR and ENDOR would see them", "host": "SiGe, ordered as zinc blende (the real alloy is random)", "formula": "SiGe", "defect": "an interstitial Co", "symbol": "Co_i", "charge": 0, "spin_S": "3/2", "method": "Every coupling is calculated by DFT, and not measured, in the plane-wave PAW program VASP 6.6.1 (a patched build), with the tensors as in Szász, Hornos, Marsman and Gali (Phys. Rev. B 88, 075202). Each is under its method's name: the screened hybrid HSE06; DD-PBE0, an unscreened hybrid with a share of 1/ε∞ = 0.081 of exact exchange (with ε∞ from HSE06 in our DFT code); the meta-GGA r²SCAN; or the GGA PBEsol. With less exact exchange a trapped carrier tends to spread further. The cell has 216 sites, on r²SCAN's lattice from our DFT code, with the Γ point alone, a cutoff of 400 eV and the PAW files Co_pv, Ge_GW and Si_GW. The starting structure and the spin came from an earlier search over sites, shapes and spins, in r²SCAN and HSE06 in our DFT code. HSE06 relaxed it at that spin, aiming at forces under 0.05 eV/Å. Each method was then made self-consistent at that one structure and spin, from HSE06's orbitals. To show the one k-point's error, which is probably smaller in the hybrids, PBEsol was also run on a 2×2×2 Monkhorst–Pack mesh. The contact term includes VASP's perturbative term for the core's polarisation at Co, which VASP finds with a GGA's potential in every method. It leaves out the frozen core's polarisation at Ge and Si. No quadrupole coupling is given for Ge, as the field gradient there depends too much on the PAW file or on spin–orbit coupling. No zero-field splitting is given, since this method can't give one for spins on heavier atoms or on separate anions. The calculation is scalar-relativistic, with no spin–orbit coupling, and so has no g shift and no orbital term. It has no vibrations either. Nuclear spins, moments and abundances are from EasySpin's table, after Stone (IAEA INDC(NDS)-0658 and 0650).", "lab_check": "For transition-metal guests' own nuclei, the method missed its check against 28 measured couplings: HSE06's median error in a coupling's size was 39%, with 8 within 30%. DD-PBE0's was 39%, r²SCAN's 51% and PBEsol's 48%. Even the 16 d³ and d⁵ ions of V to Fe, which have little orbital moment, were all too small in size in HSE06, by 30 to 57%. The 5 d⁷ and d⁸ ions of Co, Ni and Cu, whose orbital term is left out, were all too large, by 15 to 216%. For nuclei other than transition-metal guests' own, the method passed its check against 73 measured couplings of 45 centres: HSE06's median error in a coupling's size was 7%, with 65 within 30%. DD-PBE0's was 7%, r²SCAN's 10% and PBEsol's 19%. HSE06's median error in 16 measured quadrupole couplings' sizes was 8%, and 58 of 71 centres had the point group of their source's model. Signs weren't checked, and many of the measured values were read from abstracts or from others' tables. Another 8 measured centres have no finished calculation.", "known_error": "In tests in HSE06 on a few centres, the largest coupling of the atom with the most spin changed by up to 7% in a cell twice as large (5 centres, in SiC, AlN, Si₃N₄ and HfO₂), by up to 3% with a higher cutoff and finer grids (9 centres), and by under 1% when relaxed further (10). In the first two of those tests, weaker couplings changed by up to 11% and 6%. All of those were at the Γ point. For five more centres in smaller cells of InGaZnO₄, In₂O₃ and ZnO, three of them at a mean-value point, the higher cutoff and finer grids changed none by over 4%. In narrower gaps the spin reaches further, and the errors are larger: for Se⁺ in Si, in PBEsol, 512 sites on a mesh changed the nearest Si's coupling by about 20%, and a weaker one by over a factor of two. Each PAW file was tested on a few small radicals or free ions, against all-electron X2C in PySCF in the same functional, with the coupling's operator by our own code. Each isotope below has VASP's error in a for the worst test with s-like spin, and for the worst with pure p or d spin, whose a comes from polarisation alone, where there was such a test. Those errors are percentages of the all-electron HSE06 value, and a positive one lies on the side away from zero. With p or d spin, much of r²SCAN's and PBEsol's difference from HSE06 in a is this error in the core's treatment, so b and the atoms' spins compare the functionals more fairly. The field gradients weren't tested in that way. Quadrupole couplings of B, Zn, Ga, Ge and In may be somewhat off. Searching 47 defects again, with three times the random moves, found a state that was over 0.1 eV lower at 5 of their 154 stable charges (3%), all in oxides.", "definitions": "Couplings are for H = S·A·I, with the state's whole spin S, and include the sign of the isotope's magnetic moment. The isotropic part a is the contact term. The axial part b is half of the dipolar principal value of largest size, so an axial tensor has a + 2b along its axis and a − b across it. At g = 2, 28.0 MHz splits a line by 1 mT. Vzz is the electric field gradient's principal value of largest size, and η is |Vxx − Vyy|/|Vzz|. In the methods other than HSE06, b and Vzz are from the principal values whose axes lie nearest to HSE06's. An atom's spin is the net spin, in electrons, of all the space that is nearer to it than to any other atom, so a vacancy's is shared among its neighbours. The parts by angular momentum are those within its PAW sphere, which misses much of a diffuse orbital and can take in some of a neighbour's. Places are in Å from the defect's middle. They and the axes are in the Cartesian frame of the primitive cell below. A small v is a vacancy.", "notes": ["Another state, with S = 1/2, was relaxed too, and in HSE06 lies 0.32 eV above this one.", "In PBEsol and PBEsol on the mesh a level is partly filled, or a filled one lies above an empty one, so there the state isn't a gapped ground state at this spin.", "Spin lies in the d shell of Co. Except in high-spin d⁵ and octahedral d³, the missing orbital term can change its couplings by up to a factor of three, or even their sign."], "structure_in_HSE06": {"in_words": "One Co lies between the sites, with 4 Si at 2.44 to 2.45 Å and 6 Ge at 2.80 to 2.81 Å.", "atoms_as_element_x_y_z_spin": ["Co 0.00 0.00 0.00 1.96", "Si 1.41 -1.41 1.41 0.04", "Si -1.42 -1.41 -1.41 0.04", "Si 1.41 1.42 -1.41 0.04", "Si -1.42 1.42 1.41 0.04", "Ge 0.00 -2.80 0.00 0.00", "Ge 2.80 0.01 0.00 0.00", "Ge 0.00 0.00 -2.80 0.00", "Ge 0.00 0.00 2.80 0.00", "Ge -2.81 0.00 0.00 0.00", "Ge 0.00 2.81 0.00 0.00"]}, "spin_on_all_atoms_by_element": {"HSE06": {"Co": 1.96, "Ge": 0.27, "Si": 0.77}, "DD-PBE0": {"Co": 1.76, "Ge": 0.35, "Si": 0.89}, "r²SCAN": {"Co": 1.83, "Ge": 0.27, "Si": 0.89}, "PBEsol": {"Co": 1.51, "Ge": 0.47, "Si": 1.02}, "PBEsol on the mesh": {"Co": 1.53, "Ge": 0.51, "Si": 0.96}}, "isotopes": {"⁵⁹Co": {"I": "7/2", "γ/2π_MHz/T": 10.077, "Q_barn": 0.42, "natural_abundance_percent": 100.0, "tests_on_radicals": {"with pure d spin": {"all_electron_a_in_HSE06_MHz": -307, "VASP's_error_percent": {"HSE06": 6, "r²SCAN": 34, "PBEsol": 7}}}}, "²⁹Si": {"I": "1/2", "γ/2π_MHz/T": -8.465, "natural_abundance_percent": 4.6832, "tests_on_radicals": {"with s-like spin": {"all_electron_a_in_HSE06_MHz": -416, "VASP's_error_percent": {"HSE06": 1, "r²SCAN": -5, "PBEsol": 2}}, "with pure p spin": {"all_electron_a_in_HSE06_MHz": -145, "VASP's_error_percent": {"HSE06": 3, "r²SCAN": -15, "PBEsol": 8}}, "VASP's_error_in_b_in_HSE06_percent": -1}}, "⁷³Ge": {"I": "9/2", "γ/2π_MHz/T": -1.49, "Q_barn": -0.19, "natural_abundance_percent": 7.73, "tests_on_radicals": {"with s-like spin": {"all_electron_a_in_HSE06_MHz": -209, "VASP's_error_percent": {"HSE06": 1, "r²SCAN": -2, "PBEsol": 1}}, "with pure p spin": {"all_electron_a_in_HSE06_MHz": -60.2, "VASP's_error_percent": {"HSE06": -3, "r²SCAN": -14, "PBEsol": 0}}, "VASP's_error_in_b_in_HSE06_percent": 1}}}, "about_the_shells": "No symmetry was imposed on the runs. The approximate point group has those of the crystal's operations that keep the nearby atoms within 0.07 Å (0.2 Å in a flexible network, if its bonds match), and the main spins and their couplings within 15%, in HSE06 or on a mesh if one was run. Spins and tensors are averaged over it, since the supercell and its k-point often have less symmetry than the defect. Where they split like nuclei by more than that, the group found is too low. A shell is the nuclei of one element that lie about as far from the defect's middle and whose principal values match within about 5% of the largest, by symmetry or by chance. Its values are their mean, and its place, neighbours and axis are those of one of them. Only the defect's own atoms, those with the most spin and the most strongly coupled are given, and none that lies nearly as close to the defect's image in the next cell. The values are for one frozen structure, whose spin can be gathered on fewer atoms than ESR finds. A real centre that hops or tunnels between like distortions shows their average, and one on another of the host's sites may differ.", "approximate_point_group": "Td", "shells": [{"nucleus": "⁵⁹Co", "count": 1, "role": "the defect's own and the one with the most spin in HSE06", "place_Å": "0.00 0.00 0.00", "neighbours": "4 Si at 2.44 to 2.45 Å and 6 Ge at 2.80 to 2.81 Å", "spin_on_each_atom": {"HSE06": 1.964, "DD-PBE0": 1.765, "r²SCAN": 1.835, "PBEsol": 1.507, "PBEsol on the mesh": 1.529}, "spin_in_its_sphere_in_HSE06": {"s": 0.082, "p": 0.014, "d": 1.84}, "isotropic_a_MHz": {"HSE06": 281, "DD-PBE0": 264, "r²SCAN": 314, "PBEsol": 215, "PBEsol on the mesh": 206}, "core's_part_of_a_in_HSE06_MHz": -153, "axial_b_MHz": {"HSE06": 0.0, "DD-PBE0": 0.0, "r²SCAN": 0.0, "PBEsol": 0.0, "PBEsol on the mesh": 0.0}, "principal_values_in_HSE06_MHz": [281, 281, 281], "quadrupole_coupling_eQVzz/h_MHz": {"HSE06": 0.0, "DD-PBE0": 0.0, "r²SCAN": 0.0, "PBEsol": 0.0, "PBEsol on the mesh": 0.0}}, {"nucleus": "²⁹Si", "count": 4, "place_Å": "1.41 -1.41 1.41", "from_the_nearest_atom_with_the_most_spin_Å": 2.44, "neighbours": "4 Ge at 2.41 to 2.44 Å and 1 Co at 2.44 Å", "spin_on_each_atom": {"HSE06": 0.038, "DD-PBE0": 0.048, "r²SCAN": 0.051, "PBEsol": 0.052, "PBEsol on the mesh": 0.048}, "spin_in_its_sphere_in_HSE06": {"s": 0.004, "p": 0.014, "d": 0.001}, "isotropic_a_MHz": {"HSE06": -11.0, "DD-PBE0": -9.69, "r²SCAN": -13.8, "PBEsol": -7.73, "PBEsol on the mesh": -7.51}, "axial_b_MHz": {"HSE06": 0.36, "DD-PBE0": 0.71, "r²SCAN": 0.75, "PBEsol": 0.95, "PBEsol on the mesh": 0.86}, "principal_values_in_HSE06_MHz": [-11.4, -11.4, -10.3], "axis_of_b_in_HSE06": "-0.58 0.58 -0.58"}, {"nucleus": "⁷³Ge", "count": 4, "place_Å": "-2.80 2.80 2.80", "from_the_nearest_atom_with_the_most_spin_Å": 4.86, "neighbours": "4 Si at 2.40 to 2.41 Å", "spin_on_each_atom": {"HSE06": 0.017, "DD-PBE0": 0.016, "r²SCAN": 0.017, "PBEsol": 0.015, "PBEsol on the mesh": 0.015}, "spin_in_its_sphere_in_HSE06": {"s": 0.008, "p": 0.004}, "isotropic_a_MHz": {"HSE06": -9.88, "DD-PBE0": -9.13, "r²SCAN": -9.36, "PBEsol": -7.99, "PBEsol on the mesh": -7.65}, "axial_b_MHz": {"HSE06": -0.17, "DD-PBE0": -0.16, "r²SCAN": -0.18, "PBEsol": -0.12, "PBEsol on the mesh": -0.13}, "principal_values_in_HSE06_MHz": [-10.2, -9.71, -9.71], "axis_of_b_in_HSE06": "0.58 -0.58 -0.58"}, {"nucleus": "⁷³Ge", "count": 6, "place_Å": "0.00 -2.80 0.00", "from_the_nearest_atom_with_the_most_spin_Å": 2.8, "neighbours": "4 Si at 2.40 to 2.43 Å and 1 Co at 2.80 Å", "spin_on_each_atom": {"HSE06": 0.0, "DD-PBE0": 0.007, "r²SCAN": 0.002, "PBEsol": 0.015, "PBEsol on the mesh": 0.016}, "spin_in_its_sphere_in_HSE06": {"s": 0.005, "p": -0.009, "d": 0.004}, "isotropic_a_MHz": {"HSE06": -6.56, "DD-PBE0": -6.45, "r²SCAN": -6.59, "PBEsol": -5.56, "PBEsol on the mesh": -5.67}, "axial_b_MHz": {"HSE06": 0.1, "DD-PBE0": 0.2, "r²SCAN": 0.17, "PBEsol": 0.29, "PBEsol on the mesh": 0.26}, "principal_values_in_HSE06_MHz": [-6.71, -6.61, -6.35], "axis_of_b_in_HSE06": "0.71 0.00 0.71"}, {"nucleus": "²⁹Si", "count": 12, "place_Å": "-1.40 -4.16 1.40", "from_the_nearest_atom_with_the_most_spin_Å": 4.61, "neighbours": "4 Ge at 2.40 Å", "spin_on_each_atom": {"HSE06": 0.018, "DD-PBE0": 0.021, "r²SCAN": 0.022, "PBEsol": 0.024, "PBEsol on the mesh": 0.023}, "spin_in_its_sphere_in_HSE06": {"s": 0.001, "p": 0.005}, "isotropic_a_MHz": {"HSE06": -3.15, "DD-PBE0": -3.09, "r²SCAN": -4.08, "PBEsol": -2.72, "PBEsol on the mesh": -4.07}, "axial_b_MHz": {"HSE06": -0.5, "DD-PBE0": -0.6, "r²SCAN": -0.62, "PBEsol": -0.65, "PBEsol on the mesh": -0.58}, "principal_values_in_HSE06_MHz": [-4.16, -2.85, -2.44], "axis_of_b_in_HSE06": "0.67 0.30 -0.67"}, {"nucleus": "²⁹Si", "count": 4, "place_Å": "-4.17 -4.16 4.16", "from_the_nearest_atom_with_the_most_spin_Å": 7.21, "neighbours": "4 Ge at 2.40 Å", "spin_on_each_atom": {"HSE06": 0.003, "DD-PBE0": 0.003, "r²SCAN": 0.003, "PBEsol": 0.003, "PBEsol on the mesh": 0.003}, "spin_in_its_sphere_in_HSE06": {"s": 0.001}, "isotropic_a_MHz": {"HSE06": -3.19, "DD-PBE0": -3.17, "r²SCAN": -3.17, "PBEsol": -2.62, "PBEsol on the mesh": -0.96}, "axial_b_MHz": {"HSE06": -0.06, "DD-PBE0": -0.06, "r²SCAN": -0.06, "PBEsol": -0.06, "PBEsol on the mesh": -0.04}, "principal_values_in_HSE06_MHz": [-3.3, -3.13, -3.13], "axis_of_b_in_HSE06": "0.58 0.58 -0.58"}, {"nucleus": "⁷³Ge", "count": 4, "place_Å": "-2.78 -2.77 2.78", "from_the_nearest_atom_with_the_most_spin_Å": 4.81, "neighbours": "4 Si at 2.40 Å", "spin_on_each_atom": {"HSE06": 0.001, "DD-PBE0": 0.001, "r²SCAN": 0.0, "PBEsol": 0.002, "PBEsol on the mesh": 0.002}, "spin_in_its_sphere_in_HSE06": {"s": 0.002, "p": -0.001}, "isotropic_a_MHz": {"HSE06": -3.05, "DD-PBE0": -3.04, "r²SCAN": -2.86, "PBEsol": -3.49, "PBEsol on the mesh": -3.36}, "axial_b_MHz": {"HSE06": -0.06, "DD-PBE0": -0.05, "r²SCAN": -0.07, "PBEsol": -0.04, "PBEsol on the mesh": -0.03}, "principal_values_in_HSE06_MHz": [-3.16, -2.99, -2.99], "axis_of_b_in_HSE06": "0.58 0.58 -0.58"}, {"nucleus": "²⁹Si", "count": 12, "place_Å": "-1.39 -6.93 -6.93", "from_the_nearest_atom_with_the_most_spin_Å": 9.9, "neighbours": "4 Ge at 2.40 Å", "spin_on_each_atom": {"HSE06": 0.006, "DD-PBE0": 0.007, "r²SCAN": 0.007, "PBEsol": 0.007, "PBEsol on the mesh": 0.006}, "spin_in_its_sphere_in_HSE06": {"p": 0.001}, "isotropic_a_MHz": {"HSE06": -1.29, "DD-PBE0": -1.15, "r²SCAN": -1.43, "PBEsol": -0.82, "PBEsol on the mesh": -1.78}, "axial_b_MHz": {"HSE06": -0.1, "DD-PBE0": -0.09, "r²SCAN": -0.11, "PBEsol": -0.07, "PBEsol on the mesh": -0.03}, "principal_values_in_HSE06_MHz": [-1.5, -1.24, -1.13], "axis_of_b_in_HSE06": "0.99 -0.07 -0.07"}], "agreement_between_methods": {"about": "Each is against HSE06. The overlap is 1 − Σ|s − s′|/Σ(|s| + |s′|) over all atoms, and is 1 where their spins are the same. The counts and the mean are over the shells above that have a principal value of 5 MHz or more in HSE06, and the mean is of the changes' sizes, in the principal value whose axis lies nearest to that of HSE06's largest.", "DD-PBE0": {"overlap_of_the_atoms'_spins": 0.93, "shells_with_the_same_sign_of_a": "4 of 4", "same_strongest_shell": true, "mean_change_in_the_largest_principal_value_percent": 7}, "r²SCAN": {"overlap_of_the_atoms'_spins": 0.95, "shells_with_the_same_sign_of_a": "4 of 4", "same_strongest_shell": true, "mean_change_in_the_largest_principal_value_percent": 12}, "PBEsol": {"overlap_of_the_atoms'_spins": 0.84, "shells_with_the_same_sign_of_a": "4 of 4", "same_strongest_shell": true, "mean_change_in_the_largest_principal_value_percent": 18}}, "host_crystal": {"space_group": "F-43m", "primitive_cell_Å": ["2.7734 -2.7734 0.0000", "-2.7734 0.0000 -2.7734", "2.7734 2.7734 0.0000"], "supercell_matrix": [[3, 6, 3], [3, 0, 3], [3, 0, -3]], "nearest_image_Å": 16.6}, "run_times": ["a rough start in PBEsol or PBEsol+U, an HSE06 relaxation, and the couplings in HSE06 and then in the three other methods, and in PBEsol on a mesh, in VASP (217 atoms): 19,187 s on 32 vCPUs (AMD EPYC).", "a rough start in PBEsol or PBEsol+U and an HSE06 relaxation of the other state, in VASP (217 atoms): 4,648 s on 32 vCPUs (AMD EPYC)."]}